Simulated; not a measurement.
{"material": "amorphous Al₆₀Ti₄₀ oxide", "family": "amorphous high-κ oxides", "design": {"base": "Al", "second": "Ti", "second_percent": 40, "third": null, "third_percent": 0, "fourth": null, "fourth_percent": 0, "nitrogen": 0}, "nominal_atomic_percent": {"Al": 22.22, "O": 62.96, "Ti": 14.81}, "method": "One cell of this glass, which learned potentials quenched from the melt and DFT then relaxed. One cell's values scatter about the glass's. Springs kept the hot anions from pairing. So fast a quench leaves more disorder than a real glass has, and the composition may really crystallise or unmix. VASP then calculated the cells in r²SCAN+rVV10 at one k-point, without spin. A learned potential proposes how the ions follow a strain or a field, and directions in which it slides are pinned. That can leave one cell's modulus a fifth too high. The moduli are Voigt's averages, an upper bound. Neighbours are counted within 1.32 times the cation's usual distance to its three nearest anions, and their means are over the cations. The mean bond length averages each kind of bond's median. The formation energy is from the elements' crystals and molecules, with no correction. The electrons' responses are plain r²SCAN's. The spectrum is of independent electrons on a finer mesh, with the empty bands raised by HSE06's shift. Tauc's line is fitted where α is 30,000 to 200,000 per cm, and no gap is given where it ends well below the cells' lowest transitions. The index is at 633 nm, from ε∞ in a finite field, with that spectrum's dispersion.", "check_against_measurements": {"summary": "Against measurements on dense films and bulk glasses of oxides and oxynitrides, this method's mean error, and its root-mean-square error in a change, were: density 1% low and 5% (45 cases); Young's modulus 18% low and 21% (29 cases); index 1% high and 3% (34 cases); dielectric constant κ 3% low and 37% (76 cases); Tauc gap 13% low and 23% (31 cases, and 1 with no value). Over amorphous materials of all sorts, they were 1% high and 2% for 50 bond lengths, and 1% high and 13% for 53 coordination numbers. No formation energy or thermal conductivity was compared.", "properties": {"density": {"bar": "met", "least_change_taken_as_resolved": "12%"}, "Young's modulus": {"bar": "missed, with an error in a change of 21% (23% among films), against a bar of 11% and 64% for predicting no change", "least_change_taken_as_resolved": "26%"}, "refractive index": {"bar": "missed, with an error in a change of 4.1% among films, against a bar of 3.5% and 19% for predicting no change", "least_change_taken_as_resolved": "7%"}, "dielectric constant κ": {"bar": "missed, with an error in a change of 37% (45% among films), against a bar of 15% and 90% for predicting no change", "least_change_taken_as_resolved": "57%"}, "Tauc gap": {"bar": "missed, with an error in a change of 23%, against a bar of 9% and 39% for predicting no change", "least_change_taken_as_resolved": "26%"}, "mean bond length": {"bar": "missed, with an error in a change of 2.7% among films, against a bar of 2% and 22% for predicting no change", "least_change_taken_as_resolved": "4%"}, "mean coordination number": {"bar": "missed, with an error in a change of 13% (15% among films), against a bar of 10% and 69% for predicting no change", "least_change_taken_as_resolved": "17%"}}}, "atoms_in_the_cell": {"Al": 22, "O": 63, "Ti": 15}, "density_g_per_cm3": 3.604, "youngs_modulus_gpa": 110.743, "mean_coordination": 5.027, "mean_bond_length_angstrom": 1.879, "formation_energy_ev_per_atom": -3.249, "static_dielectric_constant": 18.656, "refractive_index": 2.04, "tauc_gap_ev": 4.071, "bulk_modulus_gpa": 112.797, "shear_modulus_gpa": 41.434, "electronic_dielectric_constant": 3.986, "hse06_gap_between_levels_at_gamma_ev": 4.089, "failures": [], "structure_from_the_learned_potential": {"cubic_cell_side_angstrom": 10.224, "positions_angstrom": {"Al": [[6.304, 9.39, 8.12], [5.317, 6.708, 9.165], [9.459, 5.591, 7.126], [4.212, 0.972, 9.7], [1.455, 4.356, 5.599], [5.914, 5.139, 4.426], [9.504, 0.921, 8.49], [10.123, 8.031, 7.006], [0.558, 7.277, 1.23], [2.035, 2.738, 8.228], [2.804, 8.403, 9.677], [1.543, 1.364, 5.606], [0.431, 9.027, 3.977], [2.224, 5.927, 8.257], [8.678, 2.567, 0.609], [0.994, 4.048, 0.448], [5.709, 9.101, 1.024], [8.404, 9.077, 0.436], [3.48, 3.242, 3.944], [8.783, 0.075, 5.934], [3.061, 5.892, 1.086], [4.095, 3.568, 0.758]], "O": [[2.426, 0.945, 1.801], [6.938, 9.3, 9.731], [0.136, 0.579, 4.937], [0.141, 5.542, 0.843], [4.696, 5.355, 0.728], [3.591, 2.734, 7.219], [3.562, 7.28, 5.136], [5.791, 1.539, 5.873], [2.606, 5.137, 6.664], [0.186, 2.547, 0.876], [4.175, 5.614, 8.385], [8.541, 7.09, 6.874], [8.967, 8.739, 4.733], [7.882, 1.662, 1.913], [9.989, 7.693, 2.802], [5.121, 6.094, 3.126], [4.489, 9.629, 5.648], [5.35, 0.789, 3.385], [4.47, 8.891, 2.407], [4.659, 4.002, 5.023], [7.163, 9.513, 6.572], [1.023, 8.236, 5.658], [4.605, 8.07, 10.143], [7.685, 6.168, 4.475], [1.353, 8.775, 0.6], [2.515, 4.262, 1.23], [8.72, 4.674, 8.402], [10.069, 5.092, 5.559], [3.022, 1.599, 4.56], [9.577, 3.071, 3.64], [6.823, 4.048, 3.223], [2.829, 10.169, 9.677], [2.764, 7.963, 7.871], [1.178, 2.816, 6.518], [2.411, 0.258, 6.673], [3.469, 2.533, 9.699], [0.949, 1.464, 8.888], [2.287, 9.261, 3.818], [7.862, 0.757, 4.444], [5.055, 0.426, 8.234], [4.327, 2.92, 2.452], [8.149, 4.235, 0.826], [8.66, 1.576, 6.971], [2.406, 6.882, 2.339], [5.819, 5.85, 6.096], [6.008, 3.605, 7.792], [5.912, 3.205, 0.688], [9.251, 7.573, 0.112], [9.666, 9.628, 7.465], [8.244, 2.125, 9.218], [5.299, 0.653, 0.839], [5.878, 7.72, 7.76], [7.348, 8.904, 1.92], [7.694, 6.344, 1.974], [2.312, 6.66, 9.942], [9.506, 0.112, 10.152], [1.502, 4.271, 8.947], [6.453, 8.304, 4.45], [10.222, 0.071, 2.486], [0.528, 6.569, 7.839], [6.833, 6.131, 9.853], [7.831, 3.838, 5.854], [2.04, 4.118, 4.035]], "Ti": [[7.699, 3.117, 7.66], [4.258, 1.091, 6.612], [6.137, 0.001, 4.864], [6.852, 7.407, 6.094], [9.222, 1.312, 3.315], [6.021, 2.0, 2.058], [3.402, 0.244, 3.077], [8.612, 5.776, 10.118], [3.829, 7.417, 3.394], [8.085, 7.725, 3.333], [2.796, 8.619, 6.171], [4.521, 4.478, 6.926], [1.155, 0.457, 0.469], [6.485, 5.081, 1.57], [8.617, 4.396, 4.419]]}}, "structure_relaxed_by_dft": {"cubic_cell_side_angstrom": 10.224, "positions_angstrom": {"Al": [[6.312, 9.407, 8.118], [5.323, 6.725, 9.147], [9.46, 5.585, 7.173], [4.211, 0.967, 9.695], [1.448, 4.353, 5.601], [5.911, 5.137, 4.431], [9.505, 0.923, 8.474], [10.122, 8.025, 6.997], [0.569, 7.271, 1.241], [2.039, 2.736, 8.226], [2.796, 8.401, 9.672], [1.551, 1.36, 5.6], [0.432, 9.023, 3.985], [2.227, 5.929, 8.254], [8.663, 2.566, 0.599], [0.989, 4.043, 0.44], [5.705, 9.097, 1.026], [8.401, 9.086, 0.442], [3.469, 3.244, 3.937], [8.796, 0.081, 5.926], [3.063, 5.892, 1.08], [4.084, 3.557, 0.762]], "O": [[2.433, 0.934, 1.795], [6.935, 9.292, 9.732], [0.15, 0.568, 4.923], [0.139, 5.542, 0.838], [4.697, 5.34, 0.749], [3.597, 2.733, 7.221], [3.58, 7.285, 5.137], [5.808, 1.549, 5.878], [2.607, 5.142, 6.657], [0.168, 2.551, 0.878], [4.172, 5.619, 8.395], [8.539, 7.079, 6.885], [8.977, 8.737, 4.748], [7.879, 1.66, 1.909], [9.994, 7.692, 2.814], [5.129, 6.107, 3.133], [4.507, 9.638, 5.638], [5.361, 0.798, 3.387], [4.481, 8.892, 2.419], [4.654, 3.999, 5.018], [7.17, 9.529, 6.569], [1.036, 8.224, 5.661], [4.598, 8.063, 10.148], [7.682, 6.166, 4.476], [1.356, 8.77, 0.599], [2.508, 4.263, 1.224], [8.708, 4.65, 8.422], [10.051, 5.073, 5.599], [3.023, 1.599, 4.549], [9.564, 3.077, 3.654], [6.807, 4.054, 3.219], [2.829, 10.163, 9.659], [2.77, 7.963, 7.864], [1.189, 2.812, 6.509], [2.424, 0.26, 6.663], [3.462, 2.525, 9.7], [0.949, 1.464, 8.882], [2.29, 9.256, 3.817], [7.874, 0.753, 4.435], [5.06, 0.435, 8.23], [4.313, 2.903, 2.448], [8.137, 4.227, 0.839], [8.687, 1.595, 6.951], [2.402, 6.888, 2.329], [5.809, 5.857, 6.097], [6.001, 3.63, 7.801], [5.905, 3.197, 0.69], [9.251, 7.582, 0.136], [9.668, 9.626, 7.456], [8.218, 2.098, 9.214], [5.284, 0.644, 0.842], [5.871, 7.741, 7.747], [7.349, 8.905, 1.922], [7.713, 6.341, 1.954], [2.308, 6.66, 9.94], [9.508, 0.107, 10.137], [1.503, 4.271, 8.94], [6.477, 8.306, 4.45], [10.224, 0.07, 2.474], [0.531, 6.578, 7.849], [6.829, 6.143, 9.838], [7.782, 3.842, 5.852], [2.03, 4.125, 4.033]], "Ti": [[7.687, 3.115, 7.667], [4.266, 1.104, 6.61], [6.146, 0.007, 4.865], [6.857, 7.411, 6.095], [9.224, 1.315, 3.3], [6.016, 1.992, 2.061], [3.406, 0.245, 3.078], [8.599, 5.8, 10.167], [3.826, 7.415, 3.391], [8.089, 7.71, 3.33], [2.8, 8.622, 6.163], [4.519, 4.493, 6.923], [1.152, 0.449, 0.458], [6.477, 5.059, 1.568], [8.623, 4.395, 4.446]]}}, "run_times": ["melt and quench on the learned potential PET-MAD-S 1.6 (with VASP's single points, to correct its pressure), 5 runs (97 to 100 atoms): 3,402 to 8,258 s each on 4 vCPUs (Intel Xeon).", "r²SCAN+rVV10 relaxation in VASP, 6 runs (97 to 100 atoms): 310 to 2,260 s each on 16 vCPUs (AMD EPYC, Intel Xeon).", "r²SCAN response to a field in VASP, 4 runs (97 to 100 atoms): 767 to 1,283 s each on 16 vCPUs (AMD EPYC, Intel Xeon).", "r²SCAN+rVV10 force constants in VASP, 4 runs (97 to 100 atoms): 513 to 763 s each on 16 vCPUs (AMD EPYC, Intel Xeon).", "r²SCAN+rVV10 elastic constants in VASP, 6 runs (97 to 100 atoms): 573 to 1,900 s each on 16 vCPUs (AMD EPYC).", "HSE06 levels in VASP, 4 runs (97 to 100 atoms): 91 to 182 s each on 16 vCPUs (AMD EPYC, Intel Xeon).", "r²SCAN optical spectrum in VASP, 4 runs (97 to 100 atoms): 309 to 646 s each on 16 vCPUs (AMD EPYC, Intel Xeon).", "melt and quench on the learned potential PET-MAD-S 1.6 (97 atoms): 8,110 s on 4 vCPUs (AMD EPYC)."]}